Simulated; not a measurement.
{"formula": "Ba4LaRu3O12", "space_group": "C2/m", "property": "relaxed structure and formation energy", "method": {"name": "r²SCAN", "program": "dft", "known_error": "On oxides and halides in our tests, it missed measured formation enthalpies by 0.07 eV per atom and volumes by 1% on average. Its competing phases and elements may have used any of our builds. Put on one zero, their energies agreed within 0.13 meV per atom in nine of ten, but about one magnetic run in fifty ended in another state."}, "notes": ["A learned potential took the relaxation's first steps, and DFT finished it. No distortion of lower symmetry was looked for, except any that an order of spins or orbitals brings, so the crystal may be unstable against one.", "The hull is built from a list of measured and predicted phases of these elements, in the same method. Most of those were relaxed by a learned potential and then loosely by DFT, which in a few left the potential's cell as it was.", "In our tests the cohesive energies of 22 transition metals missed by 0.4 eV per atom on average, and a compound carries its elements' errors in proportion.", "A label such as Ba1 counts that element's sites, in the structure's order.", "The formation energy is relative to bcc Ba, double hcp La, hcp Ru and O₂ molecules.", "Its gap is called direct or indirect in the zone of the magnetic cell, which is twice as large as the crystal's primitive cell and folds its bands.", "The calculation leaves out spin–orbit coupling, which is strong on Ru, and can change or remove the moments, and with them the order and any gap.", "r²SCAN can choose the wrong magnetic order, or give one to a crystal that really has none."], "caution": "Some of these results are doubtful; see the notes after them.", "values": {"formation_energy_eV_per_atom": -2.349, "energy_above_hull_meV_per_atom": 3, "cohesive_energy_eV_per_atom": 5.6, "band_gap_eV": 0.4, "gap_is_direct": false, "least_direct_gap_eV": 0.52, "density_g_per_cm3": 6.45, "volume_Å3_per_atom": 15.23, "magnetic_order": "antiferromagnetic", "kind_of_order_is_decided_in_this_method": true, "net_moment_μB_per_formula_unit": 0.0, "dimensions_of_bonding": 3, "is_polar": false, "nearest_neighbours_Å": {"Ru–O": 1.91, "La–O": 2.34, "Ba–O": 2.7}, "neighbours": {"Ba1": "11 O at 2.72 to 3.05 Å [1 more O at 3.59 Å]", "Ba2": "12 O (10 at 2.70 to 3.13 and 2 at 3.61 Å) and 3 Ru (1 at 3.51 and 2 at 3.54 Å) [distorted BaO₁₂ cuboctahedron]", "La": "6 O (4 at 2.34 and 2 at 2.36 Å) [LaO₆ octahedron, angles 86 to 94°]", "Ru1": "6 O (2 at 1.98 and 4 at 2.04 Å) and 2 Ru at 2.53 Å [RuO₆ octahedron, angles 85 to 95°]", "Ru2": "6 O at 1.91 to 2.05 Å and 1 Ru at 2.53 Å [RuO₆ octahedron, angles 85 to 94°]", "O1": "1 Ru at 1.91 Å, 1 La at 2.36 Å and 3 Ba (2 at 3.04 and 1 at 3.06 Å)", "O2 and O4": "2 Ru at 1.98 to 2.05 Å (77 to 78° apart) and 4 Ba at 2.70 to 3.05 Å", "O3": "1 Ru at 1.92 Å, 1 La at 2.34 Å and 4 Ba (3 at 2.81 to 3.13 and 1 at 3.61 Å)"}, "shortest_distances_of_other_pairs_Å": {"Ba–La": 3.78, "Ba–Ba": 3.99}, "lowest_mixture_of_other_formulas": [{"formula": "Ba3LaRu2O9", "space_group": "P6_3/mmc", "share_of_atoms": 0.75, "formation_energy_eV_per_atom": -2.454, "structure_is_from": "the Materials Project"}, {"formula": "BaRuO3", "space_group": "P6_3/mmc", "share_of_atoms": 0.25, "formation_energy_eV_per_atom": -2.047, "structure_is_from": "the Materials Project"}], "energy_above_that_mixture_meV_per_atom": 3}, "structure": {"cell": {"a": 10.269, "b": 5.965, "c": 10.655, "beta": 111.03}, "sites": [["Ba", "4i", 0.1314, 0, 0.3952], ["Ba", "4i", 0.2716, 0, 0.837], ["La", "2a", 0, 0, 0], ["Ru", "2d", 0, 0.5, 0.5], ["Ru", "4i", 0.4276, 0, 0.2462], ["O", "4i", 0.2438, 0, 0.1132], ["O", "4i", 0.3773, 0, 0.6069], ["O", "8j", 0.0113, 0.2668, 0.8435], ["O", "8j", 0.1183, 0.2689, 0.6342]], "relaxed_in": "r²SCAN", "before_relaxation": {"source": "a calculated one from the Materials Project", "space_group": "C2/m", "cell": {"a": 10.384, "b": 6.002, "c": 10.764, "beta": 110.12}, "sites": [["Ba", "4i", 0.1305, 0, 0.3928], ["Ba", "4i", 0.276, 0, 0.8378], ["La", "2a", 0, 0, 0], ["Ru", "2d", 0, 0.5, 0.5], ["Ru", "4i", 0.4222, 0, 0.2466], ["O", "4i", 0.2342, 0, 0.127], ["O", "4i", 0.381, 0, 0.6146], ["O", "8j", 0.0271, 0.2661, 0.8521], ["O", "8j", 0.1174, 0.2681, 0.6279]]}}, "notes_on_the_results": {"notes": ["Through its 11 O, Ba1 shares faces with 7 Ba and 5 Ru, edges with 1 La and 1 Ru, and corners with 8 Ba and 3 Ru. Through its 12 O, Ba2 shares faces with 7 Ba, 3 La and 4 Ru, and corners with 8 Ba and 3 Ru. Through its 6 O, La shares faces with 6 Ba, edges with 2 Ba, and corners with 6 Ru. Through its 6 O, Ru1 shares faces with 6 Ba and 2 Ru, and corners with 6 Ba. Through its 6 O, Ru2 shares faces with 6 Ba and 1 Ru, an edge with 1 Ba, and corners with 3 Ba and 3 La.", "No other structure of this formula was found to lie lower.", "In its magnetic order, a distortion shifts atoms by up to 0.02 Å, which is averaged out in the structure that is given.", "Without a U, the gap in r²SCAN of a compound with moments on an open d shell can be several times too narrow."]}, "run_times": {"relaxation_and_ground_state": ["The learned potential PET-MAD, first guess at the structure, which DFT may not use (20 atoms): 12 s on 4 vCPUs (AMD EPYC).", "r²SCAN single point, 2 runs (20 atoms): 17 s (64 k-points, light settings) and 33 s (32 k-points, spin-polarised) on 4 vCPUs (AMD EPYC).", "r²SCAN single point, 24 runs (spin-polarised): from 9 s (20 atoms, 64 k-points, light settings) to 64 s (40 atoms, 80 k-points) on 16 vCPUs (AMD EPYC), summing to 8.8 min.", "r²SCAN relaxation, 3 runs (spin-polarised): from 34 s (20 atoms, 64 k-points, 7 steps) to 74 s (40 atoms, 36 k-points, 7 steps) on 16 vCPUs (AMD EPYC), summing to 2.6 min.", "r²SCAN single point with band energies, 2 runs (40 atoms, 80 k-points, spin-polarised): 78 s (bands at 21 k-points) and 3.0 min (bands at 86 k-points) on 16 vCPUs (AMD EPYC).", "Together these used 4.3 vCPU-hours."]}}